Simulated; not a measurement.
{"formula": "K2CuAsBr6", "space_group": "Fm-3m", "property": "refractive index and optical absorption", "method": {"name": "r²SCAN+rVV10 by independent particles, moved to HSE06's gap, without excitons, local fields, phonons or spin–orbit coupling", "program": "dft", "known_error": "In our tests on 54 crystals with direct gaps over 1.2 eV, it missed the refractive index measured below the gap by 3% on average, while Abbe numbers were about a quarter too high, and absorption near the edge was often only half the measured."}, "notes": ["The onsets share the error of HSE06's gap. In our tests on 80 compounds of Cu or Ag, HSE06 missed the measured gap by 0.35 eV on average, and was usually too narrow.", "Coordinates of k are in the reciprocal axes of the conventional cell.", "The remaining notes are on the crystal's structure and ground state.", "r²SCAN binds monovalent Cu in halides too weakly against divalent Cu and the metal, by 0.3 to 0.5 eV for each Cu atom in our tests against measurement. So it makes the real CuCl, CuBr and CuI unstable, and halides with less Cu too stable.", "r²SCAN+rVV10 puts Cu's and Ag's filled d levels too high, so such a compound's gap is typically 1 to 2 eV too narrow, and can close."], "caution": "Some of these results are doubtful; see the notes after them.", "structure": {"cell": {"a": 10.451}, "sites": [["K", "8c", 0.25, 0.25, 0.25], ["Cu", "4a", 0, 0, 0], ["As", "4b", 0.5, 0.5, 0.5], ["Br", "24e", 0.2467, 0, 0]], "relaxed_in": "r²SCAN+rVV10", "starting_structure": "a guess, made by putting other elements into a known structure and scaling its cell"}, "values": {"refractive_index_at_long_wavelengths": 2.63, "electronic_permittivity": 6.93, "refractive_index_at_589_nm": 3.49, "abbe_number": null, "onset_of_direct_absorption_at_1_per_μm_eV": 2.31, "onset_above_band_gap_eV": 1.39, "onset_of_direct_absorption_at_10_per_μm_eV": 2.31, "direct_absorption_at_589_nm_per_μm": 0, "efficiency_of_an_ideal_solar_cell_0.5_μm_thick_by_direct_absorption_percent": 4.7}, "ground_state": {"method": "r²SCAN+rVV10", "program": "dft", "energy_above_hull_meV_per_atom": 39, "magnetic_order": "none"}, "notes_on_the_results": {"notes": ["Every transition is moved up by 0.78 eV, which makes the least direct gap 2.31 eV, as in HSE06. The band gap in HSE06 is 0.92 eV, and without phonons nothing is absorbed between the two.", "The transition across r²SCAN+rVV10's least direct gap, at a point near k = (0.65, 0.5, 0.35), is allowed: its Kane energy 2|p|²/m is 1.22 eV, as a mean over polarisations.", "Up to 9 eV, the mean ε₂, smoothed by 0.1 eV, has peaks of 14 at 2.7 eV and 3.3 at 5.9 eV.", "The index rises by 0.8473 from 656 to 486 nm, for an Abbe number of 2.9, which doesn't count, since the crystal absorbs at or near those wavelengths.", "Sunlight (AM1.5G) offers 52.0 mA/cm² above the band gap of 0.92 eV, of which a film 500 nm thick on a mirror, with no reflection at its front, absorbs 8.8 by direct transitions. With only the radiative loss of a perfect absorber with that gap, a film's efficiency would be 4.7%. With so indirect a gap a real film also absorbs with a phonon's help, as silicon does, and could be far more efficient."]}, "run_times": {"this_property": ["HSE06 single point with band energies (10 atoms, 4×4×4 k-mesh, bands at 1 k-point): 31 s on 16 vCPUs (Intel Xeon).", "HSE06 single point (10 atoms, 4×4×4 k-mesh): 23 s on 16 vCPUs (Intel Xeon).", "r²SCAN+rVV10 single point with independent-particle optics (10 atoms, 5×5×5 k-mesh, 98 bands, k·p interpolation between the k-points): 44 s on 4 vCPUs (Intel Xeon).", "r²SCAN+rVV10 single point with independent-particle optics (10 atoms, 5×5×5 k-mesh, 1 k-point for the optics, 19 empty bands): 26 s on 4 vCPUs (Intel Xeon).", "Together these used 19 vCPU-minutes."]}}